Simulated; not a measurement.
{"formula": "K4MnCl6", "space_group": "Im-3m", "property": "Bader charges", "method": {"name": "r²SCAN+U+rVV10 (U = 1.7 eV on Mn), with Bader's analysis of the density", "program": "our DFT code", "known_error": "In our tests on over 100 crystals, our DFT code's and VASP's mean charges of an element differed by 0.01 e in the median, and by about 0.3 e at most, in perchlorates, where our DFT code's match a calculation with all the electrons."}, "notes": ["A Bader charge is not an oxidation state: in a salt it's usually smaller, and in an alloy it also counts how the atoms share the space.", "Our own script averages the atoms' charges, and gives any maximum of the density on a bond between two like atoms of a non-metal or metalloid to those atoms.", "The remaining notes are on the crystal's structure and ground state.", "A real form can lie above another if it is made at high pressure or temperature. DFT can also misrank two forms, as r²SCAN puts rutile above anatase, and hcp Co above bcc.", "In our tests on five chlorides and bromides, the gap in r²SCAN with a U was up to 1.5 eV too narrow.", "r²SCAN+U+rVV10 can choose the wrong magnetic order, or give one to a crystal that really has none."], "caution": "The crystal's structure or ground state is in some doubt; see the notes after the results.", "structure": {"cell": {"a": 8.789}, "sites": [["K", "8c", 0.25, 0.25, 0.25], ["Mn", "2a", 0, 0, 0], ["Cl", "12e", 0.2915, 0, 0]], "relaxed_in": "r²SCAN+U+rVV10 (U = 1.7 eV on Mn)", "starting_structure": "a calculated one from the Materials Project"}, "values": {"mean_charges_e": {"K": 0.86, "Mn": 1.43, "Cl": -0.81}, "mean_basin_volumes_Å3": {"K": 21.7, "Mn": 11.3, "Cl": 34.6}}, "ground_state": {"method": "r²SCAN+U+rVV10", "program": "our DFT code", "energy_above_hull_meV_per_atom": 65, "magnetic_order": "antiferromagnetic"}, "notes_on_the_results": {"notes": ["The basins leave out 10% of the cell, where the density is under 0.001 electrons per bohr³.", "The remaining notes are on the crystal's structure and ground state.", "The crystal lies 65 meV per atom above another structure of this formula, one built by analogy with a form of K₄MnBr₆, in space group R-3c.", "The spins lie 7.6 Å or more apart and hardly couple, so they would be paramagnetic at all but the lowest temperatures."]}, "run_times": {"this_property": ["Our DFT code, r²SCAN+U+rVV10 single point with Bader charges (22 atoms, 108 k-points, spin-polarised): 41 s on 16 vCPUs (AMD EPYC)."]}}